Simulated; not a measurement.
{"fragment": "CH2OH", "formula": "CH3O", "face": "MnP-type RhSi(011)", "about": "Part of a network of reactions for the thermal atomic layer deposition of RhSi on itself. The slab was cut from the crystal at rev-vdW-DF2's lattice (a = 5.570, b = 3.107, c = 6.393 Å), and is 7.0 Å thick, with its lowest 50% of atoms held and Si outermost. In rev-vdW-DF2 it had the lowest surface energy of 38 endings of 9 low-index faces that aren't polar, each in its smallest cell, at chemical potentials midway between those of the film's equilibria with its two neighbouring solids. In rev-vdW-DF2's tests of this slab with Cl, CO and an adatom, a finer k-mesh than the energies' moved an energy of adsorption by up to 0.02 eV (1.2%), and more held layers by 0.05 eV (3.8%), where the percentages are of those energies' mean size. The film is taken to be this form of the crystal, though it may grow in another, or be amorphous.", "method": "Plane-wave PAW DFT. rev-vdW-DF2 made the structures and vibrations, from starts that learned potentials proposed, and r²SCAN+rVV10, optB88-vdW and RPBE are single points on those structures. optB88-vdW is close kin to rev-vdW-DF2, so their agreement shows little, and RPBE has no dispersion, so it binds large fragments too weakly. A star marks what is adsorbed. Each fragment is alone in its cell on a clean face, where a film that grows is crowded and rough. Energies are electronic, with no zero-point energy unless they say so. The slab is Rh48Si48, with its lowest 48 atoms held, in a cell of 1.58 nm² by 22.5 Å, with a dipole correction. Its k-mesh is 2×2 shifted for structures and 2×2 shifted for energies, which are extrapolated from a Gaussian smearing of 0.2 eV. Each energy had a search for lower electronic states. rev-vdW-DF2's also tested for a magnet, and the other methods have spin only where it found one. Free molecules and solids were relaxed in rev-vdW-DF2 too, in cells and meshes of their own, and each method has one cutoff for them and the slab. Atoms count as bonded within 1.22 times the sum of their covalent radii plus 0.1 Å, and hollows of different stacking aren't told apart. Wavenumbers are with the slab held still, so by the reduced mass the stretch of a bond to one of its atoms is too low, by up to about half where that atom is much the lighter.", "search": "The learned potential PET-MAD relaxed 40 starts, which were made by docking it at random sites. It then tried 16 changes to the lowest. Another learned potential relaxed 96 more starts. DFT relaxed 5 of the proposed structures.", "known_errors": ["Against 9 binding energies of H, O and small molecules on Ru, Rh and Ir, derived from measurements, the mean absolute error was 0.33 eV (29% of the mean size) in rev-vdW-DF2, 0.49 (43%) in r²SCAN+rVV10, 0.33 (29%) in optB88-vdW and 0.29 (25%) in RPBE. In rev-vdW-DF2, all of them were too strong. RPBE's error is mostly that of NH₃ and two alkanes, which it binds too weakly or not at all. In rev-vdW-DF2, 7 differences between them of over 0.2 eV (0.61 on average) were 25% off, and 100% had the right sign. So rev-vdW-DF2 missed our pass mark (0.2 eV and 25%, with differences under 50% off and 85% right in sign). Trends between faces are barely tested. No measured case had a halogen, a precursor or a large ligand, or was on Mo or a compound.", "A random 75 early fragments were searched again, about three times as hard and from another seed. In rev-vdW-DF2 that found a state over 0.1 eV lower (3% of a mean formation energy) in 6 of them, by at most 0.8 eV. The larger ones among them had had about 50 to 65 starts on PET-MAD, where later ones have 112."], "formation_energy_eV": {"reaction": "CH4(g) + H2O(g) → CH2OH* + 1.5 H2(g)", "rev-vdW-DF2": 0.87, "r²SCAN+rVV10": 0.91, "optB88-vdW": 0.81, "RPBE": 1.4, "range": "0.59 eV, 59% of their mean size (0.10 eV without RPBE)", "signs": "agree"}, "in_rev-vdW-DF2": {"bonded": "C to 1 Si", "bonds_to_the_slab_Å": {"C1–Si(s)": [1.93]}, "own_bonds_Å": {"C1–H2": 1.1, "C1–H3": 1.11, "C1–O4": 1.43, "O4–H5": 0.98}, "bader_charge_e": -0.62, "bader_charges_e": {"C1": -0.15, "H2": 0.03, "H3": 0.02, "O4": -1.04, "H5": 0.52}, "work_function_eV": {"clean": 4.84, "with_it": 5.05}, "largest_move_of_a_slab_atom_Å": 0.25, "poses_and_their_eV_above_it_on_the_structures_mesh": [["C to 1 Si", 0.0], ["C to 1 Si", 0.02]], "structure_Å": "C1 0.00 0.00 2.13; H2 -0.94 0.13 2.70; H3 0.38 -1.02 2.35; O4 0.90 1.01 2.58; H5 1.64 1.05 1.94; Si(s) -0.39 0.08 0.25"}, "run_times": ["a search for a fragment's poses with the learned potential PET-MAD (101 atoms): 244 s on 16 vCPUs (AMD EPYC).", "relaxations with a learned potential, and not DFT (101 atoms): 14 s on one shared H100.", "rev-vdW-DF2 relaxation of a slab, 6 runs (96 to 101 atoms): 34 to 219 s each on 16 vCPUs (AMD EPYC).", "rev-vdW-DF2 single point on a slab, with a search for lower electronic states, 3 runs (96 to 101 atoms): 20 to 295 s each on 16 vCPUs (AMD EPYC).", "r²SCAN+rVV10 single point on a slab, with a search for lower electronic states, 2 runs (96 to 101 atoms): 98 to 165 s each on 16 vCPUs (AMD EPYC).", "optB88-vdW single point on a slab, with a search for lower electronic states, 2 runs (96 to 101 atoms): 34 to 36 s each on 16 vCPUs (AMD EPYC).", "RPBE single point on a slab, with a search for lower electronic states, 2 runs (96 to 101 atoms): 19 to 28 s each on 16 vCPUs (AMD EPYC).", "rev-vdW-DF2 force constants of an adsorbate by finite differences in the DFT code (101 atoms): 568 s on 16 vCPUs (AMD EPYC)."]}